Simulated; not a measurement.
{"formula": "YCuP", "space_group": "P-6m2", "property": "optical response and colour of a metal", "method": {"name": "r²SCAN", "program": "dft", "known_error": "In our tests on 21 metals, its reflectance near 633 nm missed the measured one by 4 percentage points in the median, but by 19 to 28 in copper, TiN and AuAl₂, and in an earlier test by 38 in VN."}, "notes": ["The spectrum is that of independent particles, without local fields or spin–orbit coupling. The free electrons' damping isn't calculated, but taken as 0.1 eV. The transitions between bands are smeared by 0.1 eV, and their lifetimes, which would smooth peaks and dips, are left out.", "A reflectance is a flat surface's at normal incidence, and the colour is that of its mirror reflection in daylight. They and ε are means over polarisations. The film is free-standing and has that mean ε, and the sunlight is AM1.5G. The sphere is far smaller than the wavelength, and a value for a range is a mean over photon energy.", "r²SCAN puts the filled d bands of Cu too high, so any transitions from them begin too low, in a true metal by some tenths of an eV.", "The lowest plasmon is taken as the first energy at which ε₁ rises through zero with an ε₂ under 2, or under 5 if that zero is sharp. The strongest peak of energy loss can lie far higher."], "values": {"unscreened_plasma_energy_of_free_electrons_eV": 3.94, "least_unscreened_plasma_energy_over_polarisations_eV": 3.82, "polarisation_of_plasmon_and_onset": "none, as they are those of the mean ε", "lowest_plasmon_eV": 0.97, "interband_onset_eV": 1.28, "width_of_clear_window_above_plasmon_eV": 0.3, "reflectance_percent": {"450 nm": 44, "550 nm": 51, "633 nm": 48, "650 nm": 47}, "permittivity_at_633_nm": {"ε1": 17, "ε2": 17}, "interband_ε2": {"0.5 eV": 0.0, "0.75 eV": 0.0, "1 eV": 0.05, "1.25 eV": 0.76, "1.5 eV": 4.1, "2 eV": 17, "3 eV": 10, "5 eV": 9.5}, "colour_CIELAB": {"L*": 76, "a*": -2, "b*": 6, "C*": 7}, "sunlight_absorbed_by_an_opaque_piece_percent": 56, "daylight_through_a_10_nm_film_percent": 23, "width_of_hyperbolic_range_eV": 0.0, "absorption_of_a_small_sphere_in_water_um2_per_um3": {"400 to 700 nm": 13, "700 to 1350 nm": 4.1}, "mean_interband_ε2_from_800_to_2500_nm": 0.84}, "structure": {"cell": {"a": 3.919, "c": 3.957}, "sites": [["Y", "1a", 0, 0, 0], ["Cu", "1d", "1/3", "2/3", 0.5], ["P", "1f", "2/3", "1/3", 0.5]], "relaxed_in": "r²SCAN", "starting_structure": "a calculated one from the Alexandria database"}, "ground_state": {"method": "r²SCAN", "program": "dft", "energy_above_hull_meV_per_atom": 105, "magnetic_order": "none"}, "notes_on_the_results": {"notes": ["The free electrons' plasma energy is 3.94 eV (4.0 across c and 3.8 along c). With the transitions between bands, the lowest plasmon lies at 0.97 eV, where the mean ε₁ rises through zero and ε₂, with the free electrons' part, is 1.7. By axis, the lowest plasmons are: 0.96 eV across c and 1.03 eV along c.", "Up to 8 eV, the mean ε₂ of the transitions between bands has a local peak of 22 at 2.2 eV. It first reaches 1 at 1.28 eV. It stays under 1 from the plasmon up to 1.28 eV, which is a clear window of 0.30 eV.", "At 633 nm, depending on the polarisation, it reflects 50% across c and 43% along c, a contrast of 7 points.", "Between 0.5 and 5 eV, a small sphere of it in water absorbs with its most prominent peak at 0.89 eV, where its cross-section for each volume is 38 μm² per μm³ and ε is −3.1 + 2.2i for the polarisation that absorbs most. The sphere's plasmon needs ε₁ near −3.5 and a small ε₂.", "From 5.14 eV to 6.05 eV, ε₁ is negative for one polarisation and positive for another, and that is the widest of several such stretches. But to count as hyperbolic it has to be larger in size than ε₂ in both, and no such range is 0.05 eV wide. Within that stretch it comes nearest at 5.60 eV, where ε is −1.8 + 8.2i across c and 2.8 + 8.2i along c."]}, "run_times": {"this_property": ["r²SCAN single point with independent-particle optics (3 atoms, 11×11×11 k-mesh, 40 bands, k·p interpolation between the k-points): 26 s on 4 vCPUs (Intel Xeon)."]}}